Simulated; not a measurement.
{"formula": "Ba4SiAt4", "space_group": "C2/m", "property": "electric field gradients and quadrupole couplings", "method": {"name": "r²SCAN+rVV10", "program": "dft", "known_error": "In our tests on 74 crystals, 83 quadrupole couplings of various elements lay typically 10% from the measured ones, and within 25% four times in five, though small ones can be far off."}, "notes": ["The gradients are for atoms at rest. Vzz is the tensor's principal value of largest size. A coupling is the size of eQVzz/h, for the isotope's tabulated quadrupole moment Q (Stone, IAEA, INDC(NDS)-0833, 2021). A site's number counts its element's sites in the structure's order.", "Spin–orbit coupling is left out, which can move the gradients at and beside At. In our tests it moved some heavy elements' by next to nothing, and Bi's in Bi₂Se₃ by over half.", "We haven't compared a gradient at At1 and At2 with measurement, so the known error doesn't cover it.", "The remaining notes are on the crystal's structure and ground state.", "Nearly all the compounds of At from which the hull is built are copies of like elements' compounds, so a missing competing phase is likelier than usual.", "Spin–orbit coupling, left out unless a result names it, is strong in At. In our r²SCAN tests it raised four astatides' formation energies by 0.2 eV per At atom, lowered KAtF₄'s by as much, and narrowed the astatides' gaps by up to 0.9 eV."], "caution": "Some of these results are doubtful; see the notes after them.", "values": {"sites": {"Ba1": {"Vzz_1e21_V_per_m2": -8.85, "asymmetry": 0.12, "Vzz_axis": "towards a neighbouring Si", "isotope": "137Ba", "quadrupole_coupling_size_MHz": 50.5, "highest_NQR_line_MHz": 25.3}, "Ba2": {"Vzz_1e21_V_per_m2": 7.7, "asymmetry": 0.81, "Vzz_axis": "towards a neighbouring At", "isotope": "137Ba", "quadrupole_coupling_size_MHz": 43.9, "highest_NQR_line_MHz": 24.2}, "Si": {"Vzz_1e21_V_per_m2": 0.65, "asymmetry": 0.14}, "At1": {"Vzz_1e21_V_per_m2": -13.2, "asymmetry": 0.01}, "At2": {"Vzz_1e21_V_per_m2": 7.91, "asymmetry": 0.84}}}, "structure": {"cell": {"a": 16.652, "b": 4.975, "c": 12.033, "beta": 119.36}, "sites": [["Ba", "4i", 0.1784, 0, 0.2786], ["Ba", "4i", 0.4144, 0, 0.0896], ["Si", "2a", 0, 0, 0], ["At", "4i", 0.1927, 0, 0.7899], ["At", "4i", 0.3984, 0, 0.5799]], "relaxed_in": "r²SCAN+rVV10", "starting_structure": "a guess, made by putting other elements into another crystal's structure, with its cell estimated from like compounds, by learned potentials and a fit to DFT's volumes"}, "ground_state": {"method": "r²SCAN+rVV10", "program": "dft", "energy_above_hull_meV_per_atom": 9, "magnetic_order": "none"}, "notes_on_the_results": {"notes": ["Where the asymmetry is near 1, Vzz's sign and axis say little.", "The remaining notes are on the crystal's structure and ground state.", "At its size, the gap in r²SCAN+rVV10 is typically 20 to 40% too narrow, by our tests, and can be under half the real one."]}, "run_times": {"this_property": ["r²SCAN+rVV10 single point with electric field gradients (9 atoms, 108 k-points): 28 s on 16 vCPUs (Intel Xeon)."]}}